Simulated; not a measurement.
{"guest": "F", "face": "Al(111)", "about": "F in place of Al, from the face inwards. That bears on whether it gathers at the face of a growing film of Al, or is buried in it.", "method": "Plane-wave PAW DFT in VASP 6.6.1, with its usual datasets at 450 eV. rev-vdW-DF2 made the structures, from the proposals of the learned potential PET-MAD. RPBE, BEEF-vdW and r²SCAN+rVV10 are single points on those, with all lengths scaled to each one's own lattice. The face is an ideal one, in a small cell with no other defect, and energies are electronic unless they say otherwise. The slab is Al42, 11.7 Å thick with its lowest 14 atoms held, in a cell of 0.49 nm² by 25.2 Å. Its k-mesh is 3×3 for structures and 7×7 for energies, which are extrapolated from a Gaussian smearing of 0.2 eV, and have a dipole correction. The slab's runs have no spin, and each state was tested for a magnet from one start in rev-vdW-DF2. Against rev-vdW-DF2's, lengths are +0.6% in RPBE, -0.4% in BEEF-vdW, -1.3% in r²SCAN+rVV10. The guest is counted from HF less ½ H2, in the gas, and the atom that it replaces from solid Al.", "search": "One Al atom was replaced in each of 3 of its planes. At each site, PET-MAD relaxed 32 starts up to 1.5 Å off the site, and DFT the lowest one or two that stayed within 2.4 Å of it and left the other atoms on theirs. Any structure in which whole planes of the film had slid was set aside, even if lower, since these values are for the unfaulted film. The guest may be lower between the atoms, on top of the face, or where a neighbour has filled the site, none of which is sought here, and nor is any barrier.", "known_errors": ["Our check against measurements, mostly quoted ones, had only lone atoms in pure metals, with no halogen and only two on a lattice site. It added the interstitials' zero-point energies. For the deepest H's energy against the enthalpy of solution in the bulk, in 14 cases (H), rev-vdW-DF2 was off by a mean 0.11 eV (24% of their mean size), and by 21% in the changes between them, which met our mark. The first figure is 42% in RPBE, 52% in BEEF-vdW and 23% in r²SCAN+rVV10. For the face's state against the deepest, beside the enthalpy of segregation, in 15 cases (C, S, Si and H), rev-vdW-DF2 was off by a mean 0.29 eV (23% of their mean size), and by 56% in the changes between them, which missed our mark. The first figure is 25% in RPBE, 25% in BEEF-vdW and 30% in r²SCAN+rVV10. Those on a lattice site were off by 0.70 eV (50%) and 0.75 eV (79%), against measurements that we had marked beforehand as weak.", "In random samples, the differences between a case's states and tops moved by a mean 0.01 eV (1% of their mean size) and at most 0.10 eV, in 174 cases, with two more k-points each way in rev-vdW-DF2. Lone atoms' formation energies then moved by a mean 0.01 eV (1% of their mean size) and at most 0.14 eV, in 171 cases. The Bader charges' grid wasn't tested.", "Our DFT code, a second code with its own datasets, differed on the energies between states and tops by a mean 0.02 eV (1% of their mean size) and at most 0.14 eV, in 122 cases, and in r²SCAN+rVV10 by a mean 0.02 eV (1% of their mean size) and at most 0.15 eV, in 122 cases. It didn't repeat the formation energies.", "On lattice sites, a larger slab moved those differences in rev-vdW-DF2 by a mean 0.11 eV (13% of their mean size) and at most 0.53 eV, in 18 cases, and the formation energies by a mean 0.09 eV (5% of their mean size) and at most 0.59 eV, in 20 cases.", "Between the atoms, a larger slab moved those differences in rev-vdW-DF2 by a mean 0.08 eV (4% of their mean size) and at most 0.37 eV, in 9 cases, and the formation energies by a mean 0.05 eV (4% of their mean size) and at most 0.20 eV, in 9 cases.", "With three times the starts, on the same potential, 1 of 119 states and 1 of 15 tops were new or over 0.05 eV lower."], "sites": [{"site_under_the_outermost_atoms_Å": 0.0, "the_guest_lies": "beside or over the vacancy, rather than in it", "formation_energy_eV": {"rev-vdW-DF2": -1.36, "RPBE": -0.99, "BEEF-vdW": -1.3, "r²SCAN+rVV10": -1.36, "range": "0.37 eV, 30% of their mean size", "signs": "agree"}, "energy_over_that_at_4.7_Å_eV": {"rev-vdW-DF2": -1.39, "RPBE": -1.56, "BEEF-vdW": -1.66, "r²SCAN+rVV10": -1.64, "range": "0.27 eV, 17% of their mean size", "signs": "agree"}, "in_rev-vdW-DF2": {"move_off_the_site_Å": 2.2, "height_over_the_clean_face's_outermost_atoms_Å": 1.04, "nearest_neighbours_Å": {"Al": [1.87, 1.9]}, "bader_charge_e": -0.98, "largest_move_of_a_film_atom_Å": 0.18, "it_and_its_neighbours_Å": "F 0.00 0.00 1.04; Al -1.55 -0.12 -0.01; Al 1.27 0.97 0.02"}}, {"site_under_the_outermost_atoms_Å": 2.4, "the_guest_lies": "beside or over the vacancy, rather than in it", "formation_energy_eV": {"rev-vdW-DF2": -0.13, "RPBE": 0.42, "BEEF-vdW": 0.16, "r²SCAN+rVV10": 0.1, "range": "0.55 eV, 272% of their mean size", "signs": "differ"}, "energy_over_that_at_4.7_Å_eV": {"rev-vdW-DF2": -0.16, "RPBE": -0.15, "BEEF-vdW": -0.2, "r²SCAN+rVV10": -0.18, "range": "0.05 eV, 29% of their mean size", "signs": "agree"}, "in_rev-vdW-DF2": {"move_off_the_site_Å": 1.68, "height_over_the_clean_face's_outermost_atoms_Å": -1.6, "nearest_neighbours_Å": {"Al": [2.01, 2.01, 2.02]}, "bader_charge_e": -1.06, "largest_move_of_a_film_atom_Å": 0.45, "it_and_its_neighbours_Å": "F 0.00 0.00 -1.60; Al 0.00 0.00 0.40; Al 1.14 1.44 -2.42; Al -1.80 0.42 -2.40"}}, {"site_under_the_outermost_atoms_Å": 4.7, "the_guest_lies": "beside or over the vacancy, rather than in it", "formation_energy_eV": {"rev-vdW-DF2": 0.03, "RPBE": 0.57, "BEEF-vdW": 0.36, "r²SCAN+rVV10": 0.27, "range": "0.54 eV, 176% of their mean size", "signs": "too near zero to tell"}, "in_rev-vdW-DF2": {"move_off_the_site_Å": 1.51, "height_over_the_clean_face's_outermost_atoms_Å": -3.2, "nearest_neighbours_Å": {"Al": [1.97, 1.97, 1.97]}, "bader_charge_e": -1.07, "largest_move_of_a_film_atom_Å": 0.17, "it_and_its_neighbours_Å": "F 0.00 0.00 -3.20; Al -1.17 -1.38 -2.41; Al -0.61 1.70 -2.41; Al 1.78 -0.32 -2.41"}}], "doubts": ["Some of these results are doubtful; see the notes after them."], "notes_on_the_results": {"doubts": ["The state at 2.4 Å isn't the lowest that was found. A structure with the guest over 2.4 Å from the site lies 0.33 eV lower, in rev-vdW-DF2 on the structures' mesh, and such structures weren't sought for themselves."]}, "run_times": ["rev-vdW-DF2 single points on a crystal at several volumes in VASP (1 atoms): 364 s on 16 vCPUs (AMD EPYC).", "RPBE single points on a crystal at several volumes in VASP (1 atoms): 19 s on 16 vCPUs (AMD EPYC).", "BEEF-vdW single points on a crystal at several volumes in VASP (1 atoms): 347 s on 16 vCPUs (AMD EPYC).", "r²SCAN+rVV10 single points on a crystal at several volumes in VASP (1 atoms): 100 s on 16 vCPUs (AMD EPYC).", "a search with the learned potential PET-MAD, 4 runs (42 atoms): 36 to 47 s each on 16 vCPUs (AMD EPYC, Intel Xeon).", "rev-vdW-DF2 relaxation of a slab in VASP, with the learned potential PET-MAD choosing the steps, 8 runs (42 atoms): 157 to 358 s each on 16 vCPUs (AMD EPYC, Intel Xeon).", "rev-vdW-DF2 single point on a slab in VASP, with Bader's charges by critic2, 5 runs (42 atoms): 240 to 829 s each on 16 vCPUs (AMD EPYC, Intel Xeon).", "RPBE, BEEF-vdW and r²SCAN+rVV10 single points on a slab in VASP, 4 runs (42 atoms): 1,180 to 1,549 s each on 16 vCPUs (AMD EPYC, Intel Xeon).", "rev-vdW-DF2 test for spin in VASP, 4 runs (42 atoms): 246 to 419 s each on 16 vCPUs (AMD EPYC, Intel Xeon).", "rev-vdW-DF2 relaxation of a molecule, and its single points in four functionals, in VASP, 2 runs (2 atoms): 132 to 278 s each on 16 vCPUs (AMD EPYC, Intel Xeon)."]}